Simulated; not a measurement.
{"formula": "CsNa4Cu3F12", "space_group": "Im-3", "property": "band gap", "method": {"name": "HSE06, without phonons or spin–orbit coupling", "program": "dft", "known_error": "In our tests HSE06 and r²SCAN disagreed on which magnets are half-metals, as on Co₂MnSi and Co₂FeSi, and we have no test of one spin's gap against measurement."}, "notes": ["HSE06 exaggerates a metal's splitting of the spins, and can make a half-metal of one that really has no such gap, or no moments.", "The calculation keeps the crystal's symmetry, so it could miss a gap that needs orbitals or charges to order, or atoms to pair.", "The remaining notes are on the crystal's structure and ground state.", "Without a U, r²SCAN can turn an insulating oxide or halide with moments into a metal.", "r²SCAN can give a metal moments that are too large, or that the real one lacks, and can choose the wrong order."], "caution": "The crystal's structure or ground state is in some doubt; see the notes after the results.", "structure": {"cell": {"a": 8.149}, "sites": [["Cs", "2a", 0, 0, 0], ["Na", "8c", 0.25, 0.25, 0.25], ["Cu", "6b", 0, 0.5, 0.5], ["F", "24g", 0, 0.1589, 0.3395]], "relaxed_in": "r²SCAN", "starting_structure": "a calculated one from the Alexandria database"}, "values": {"band_gap_eV": 0.0, "gap_of_one_spin_eV": 5.67, "sizes_of_the_largest_moments_within_atomic_spheres_μB": {"Cu": 0.61}}, "ground_state": {"method": "r²SCAN", "program": "dft", "energy_above_hull_meV_per_atom": 48, "band_gap_eV": 0.0, "magnetic_order": "ferromagnetic", "kind_of_order_is_decided_in_this_method": false}, "notes_on_the_results": {"notes": ["The bands touch, cross or nearly do, so any gap is under 0.05 eV.", "The band edges aren't followed once the gap has closed, so how far the bands overlap or have crossed is unknown.", "It is a half-metal in HSE06: the minority spin has a gap of 5.67 eV, with the Fermi level about 1.7 eV above the gap's lower edge.", "In r²SCAN it is a half-metal too.", "The remaining notes are on the crystal's structure and ground state.", "The magnetic order is undecided, since the lowest states are too close to rank with confidence.", "The ground state's Fermi level lies less than 0.1 eV above a gap of about 0.8 eV, with 2 electrons between them for every 20 atoms, and less than 0.1 eV below a gap of about 1.7 eV, with 1 hole between them for every 20 atoms. A functional without exact exchange, or a high symmetry, can spread out a carrier that the real crystal traps."]}, "run_times": {"this_property": ["HSE06 single point with band energies (20 atoms, 4×4×4 k-mesh, bands at 3 k-points, spin-polarised): 2.4 min on 16 vCPUs (Intel Xeon).", "HSE06 single point with band energies (20 atoms, 4×4×4 k-mesh, bands at 3 k-points, spin-polarised): 56 s on 32 vCPUs (Intel Xeon).", "PBEsol+U single point, 2 runs (20 atoms, 2×2×2 k-mesh, spin-polarised): 6 to 7 s each on 4 vCPUs (Intel Xeon).", "PBEsol+U search for the lowest filling of the orbitals (20 atoms, 2×2×2 k-mesh, spin-polarised, light settings): 45 s on 4 vCPUs (Intel Xeon).", "Together these used 72 vCPU-minutes."]}}